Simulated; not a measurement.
{"formula": "Cu2Zn3(AsO4)4", "space_group": "P1", "property": "elastic stiffness", "method": {"name": "r²SCAN, from the stresses under strains of about 1% with the atoms relaxed, at 0 K", "program": "dft", "known_error": "In our tests of r²SCAN on semiconductors and insulators without moments, the bulk modulus was typically 6% from the measured one (167 crystals), and the shear modulus 4%, mostly too high (57)."}, "notes": ["The constants are the independent ones, in Voigt's notation, with x along a and y in the plane of a and b.", "The first three moduli are a polycrystal's, as Hill's means of Reuss's and Voigt's bounds, and they give the sound speeds and the Debye temperature. The hydrostatic bulk modulus is a single crystal's, in the limit of zero pressure. The minimum conductivity is Cahill's estimate of what vibrations alone would carry in the same solid fully disordered, at high temperature, and isn't the crystal's.", "An elastically stable crystal can still have unstable vibrations.", "The remaining notes are on the crystal's structure and ground state.", "The gap of an oxide of Zn, Cd, In or tetravalent Sn in r²SCAN is often half the real one."], "structure": {"cell": {"a": 5.305, "b": 6.887, "c": 9.246, "alpha": 81.32, "beta": 79.68, "gamma": 69.6}, "sites": [["Cu", "1a", 0, 0, 0], ["Cu", "1a", 0.4807, 0.0022, 0.4871], ["Zn", "1a", 0.1139, 0.6868, 0.6529], ["Zn", "1a", 0.3837, 0.312, 0.8619], ["Zn", "1a", 0.8445, 0.3523, 0.3469], ["As", "1a", 0.0269, 0.7853, 0.3188], ["As", "1a", 0.4658, 0.2244, 0.177], ["As", "1a", 0.5567, 0.7787, 0.8082], ["As", "1a", 0.9759, 0.2283, 0.676], ["O", "1a", 0.1742, 0.9923, 0.6145], ["O", "1a", 0.1858, 0.8635, 0.1523], ["O", "1a", 0.1822, 0.362, 0.6911], ["O", "1a", 0.251, 0.692, 0.4397], ["O", "1a", 0.228, 0.3299, 0.0648], ["O", "1a", 0.2771, 0.1634, 0.3411], ["O", "1a", 0.3294, 0.9954, 0.885], ["O", "1a", 0.3991, 0.6096, 0.7958], ["O", "1a", 0.6256, 0.3865, 0.1941], ["O", "1a", 0.6848, 0.8581, 0.6299], ["O", "1a", 0.6809, -0.0019, 0.1037], ["O", "1a", 0.7478, 0.3511, 0.564], ["O", "1a", 0.7911, 0.0224, 0.3759], ["O", "1a", 0.8045, 0.1705, 0.8451], ["O", "1a", 0.855, 0.6322, 0.3067], ["O", "1a", 0.859, 0.6894, 0.8646]], "relaxed_in": "r²SCAN", "starting_structure": "a calculated one from the Alexandria database"}, "values": {"bulk_modulus_GPa": 49.8, "shear_modulus_GPa": 27.9, "young_modulus_GPa": 70.6, "poisson_ratio": 0.26, "elastically_stable": true, "elastic_constants_GPa": {"C11": 85.9, "C12": 21.9, "C13": 39.2, "C22": 62.2, "C23": 37.9, "C33": 155, "C44": 27.7, "C55": 38.9, "C66": 22.8, "C14": 3.3, "C15": -13.2, "C16": 6.1, "C24": -1.0, "C25": 7.6, "C26": 7.7, "C34": -23.7, "C35": 1.2, "C36": 2.4, "C45": 0.1, "C46": 0.8, "C56": 8.2}, "density_g_per_cm3": 4.71, "hydrostatic_bulk_modulus_GPa": 43.8, "bulk_modulus_bounds_GPa": [43.8, 55.7], "shear_modulus_bounds_GPa": [24.4, 31.5], "universal_anisotropy_index": 1.7, "bulk_over_shear_modulus": 1.78, "young_moduli_along_x_y_z_GPa": [62.2, 47.4, 101], "linear_compressibilities_along_x_y_z_per_TPa": [8.51, 13.0, 1.35], "longitudinal_sound_speed_km_per_s": 4.3, "transverse_sound_speed_km_per_s": 2.44, "mean_sound_speed_km_per_s": 2.71, "debye_temperature_K": 348, "minimum_lattice_thermal_conductivity_W_per_m_K": 0.95}, "ground_state": {"method": "r²SCAN", "program": "dft", "energy_above_hull_meV_per_atom": 90, "magnetic_order": "none"}, "run_times": {"this_property": ["r²SCAN relaxation in a fixed cell for the elastic constants, 13 runs (25 atoms, 168 k-points): from 60 s (5 steps) to 6.6 min (6 steps) on 16 vCPUs, summing to 27 min.", "r²SCAN single point for the elastic constants (25 atoms, 168 k-points): 28 s on 16 vCPUs (AMD EPYC).", "Together these used 7.3 vCPU-hours."]}}